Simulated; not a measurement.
{"formula": "Nd7VO4Se8", "space_group": "Pbam", "property": "effective masses", "method": {"name": "r²SCAN without spin–orbit coupling or phonons, as the bare bands' conductivity masses, averaged over each edge's carriers at 300 K", "program": "Our DFT code and BoltzTraP2 26.3.1"}, "notes": ["A carrier's mass is the harmonic mean over directions.", "The distance to the next band is the least at one k-point, among the states within 0.1 eV of the edge.", "A density-of-states mass is that of one band with both spins which would hold as many carriers.", "Real 4f levels, which are left out, can lie within the gap, and then take the place of a band edge.", "The moments are held in their order, which a real crystal may have lost at 300 K. Another order, even of nearly the same energy, can halve or double a heavy mass.", "Values are capped at 50 mₑ. A heavier mass is only rough, and the interpolation's noise can make it far too light.", "Coordinates of k are in the reciprocal axes of the conventional cell.", "The remaining notes are on the crystal's structure and ground state.", "Nd is calculated as trivalent, with its 4f electrons held in the core, so their moment and levels are left out. Its PAW file is pslibrary's, regenerated with an added f projector that was set by agreement with VASP.", "r²SCAN can choose the wrong magnetic order, or give one to a crystal that really has none."], "caution": "Some of these results are doubtful; see the notes after them.", "values": {"electron_mass_mₑ": 16, "electron_masses_by_direction_mₑ": {"along c": 6.0, "along a": "over 50", "along b": "over 50"}, "electron_density_of_states_mass_mₑ": 5.4, "effective_density_of_conduction_states_at_300_K_per_cm3": 3.1e+20, "conduction_bottom_at": "zone-boundary point k = (0, 0, 0.5)", "distance_to_the_next_conduction_band_of_its_spin_eV": 0.0, "distance_to_the_conduction_bottom_of_the_other_spin_eV": 0.39, "hole_mass_mₑ": 19, "hole_masses_by_direction_mₑ": {"along c": 8.3, "along b": 46, "along a": "over 50"}, "hole_density_of_states_mass_mₑ": 7.8, "effective_density_of_valence_states_at_300_K_per_cm3": 5.5e+20, "valence_top_at": "zone-boundary point k = (0.5, 0.5, 0.5)", "distance_to_the_next_valence_band_of_its_spin_eV": 0.0, "distance_to_the_valence_top_of_the_other_spin_eV": 0.81}, "structure": {"cell": {"a": 14.449, "b": 15.727, "c": 4.035}, "sites": [["Nd", "2a", 0, 0, 0], ["Nd", "4g", 0.2098, 0.3822, 0], ["Nd", "4h", 0.0066, 0.3117, 0.5], ["Nd", "4h", 0.2194, 0.1635, 0.5], ["V", "2c", 0, 0.5, 0], ["O", "4g", 0.0446, 0.3836, 0], ["O", "4h", 0.1722, 0.3121, 0.5], ["Se", "4g", 0.0696, 0.1731, 0], ["Se", "4g", 0.1566, 0.7351, 0], ["Se", "4h", 0.1176, 0.531, 0.5], ["Se", "4h", 0.1455, 0.9719, 0.5]], "relaxed_in": "r²SCAN", "starting_structure": "a measured one from the Crystallography Open Database"}, "ground_state": {"method": "r²SCAN", "program": "our DFT code", "energy_above_hull_meV_per_atom": 0, "magnetic_order_without_4f_moments": "ferromagnetic", "kind_of_order_is_decided_in_this_method": false}, "notes_on_the_results": {"notes": ["Electrons, whose edge lies at the zone-boundary point k = (0, 0, 0.5): 6.00 mₑ along c, 95 along a and 120 along b, with a harmonic mean of 16.1. Their density-of-states mass, that of one band with both spins which would hold as many carriers as all their valleys do, is 5.40 mₑ. At the edge's own wavevector, the next band of its spin lies 0.02 eV higher. Among the states within 0.1 eV of the edge, that vertical distance falls to zero. The other spin's edge lies about 0.39 eV higher.", "The valence band comes within 0.02 eV of its top at the zone-boundary point k = (0, 0, 0.5) too.", "Holes, whose edge lies at the zone-boundary point k = (0.5, 0.5, 0.5): 8.28 mₑ along c, 46.3 along b and 54 along a, with a harmonic mean of 18.6. Their band comes within 0.02 eV of that edge at the zone-boundary point k = (0, 0, 0.5), where the gap counts as direct. Their density-of-states mass, that of one band with both spins which would hold as many carriers as all their valleys do, is 7.83 mₑ. Two bands of one spin meet at the edge, to within 5 meV. The other spin's edge lies about 0.81 eV lower.", "HSE06 puts the conduction bottom at Γ, so the electrons' masses may differ from these.", "HSE06 puts the valence top at Γ, so the holes' masses may differ from these.", "The gap of these bands, 0.69 eV, is well under HSE06's, 2.29, but HSE06 can overstate the gaps of such compounds, so either may be the nearer.", "The remaining notes are on the crystal's structure and ground state.", "The magnetic order is undecided, since the lowest states are too close to rank with confidence.", "Without a U, the gap in r²SCAN of a compound with moments on an open d shell can be several times too narrow."], "on_the_method": {"known_error": "We have no test on magnets or on bands as narrow as its electrons' and holes', whose masses depend strongly on the functional, and whose real carriers often hop as small polarons."}}, "run_times": {"this_property": ["Our DFT code, r²SCAN single point with band energies, 8 runs (40 atoms, 64 k-points, spin-polarised): from 62 s (bands at 1 k-point) to 4.8 min (bands at 160 k-points) on 16 vCPUs (AMD EPYC), summing to 26 min.", "BoltzTraP2, band interpolation and Boltzmann transport (40 atoms, 8 bands, 81 irreducible k-points): 2 s on 4 vCPUs (AMD EPYC).", "Together these used 6.9 vCPU-hours."]}}